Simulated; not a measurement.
{"property": "migration barrier, by several methods", "host": "YF3", "host_structure": "orthorhombic", "defect": "interstitial O", "charge": 0, "unpaired_electrons": 0, "definition": "The highest point of the lowest path that was found on which the guest can travel without end in at least one direction, counted from the defect's lowest form (a form is a relaxed local minimum), at a fixed charge and spin. As for diffusion in equilibrium, the path needn't pass through that form, though a guest that starts there has to get out of it first. The guest may take a host atom's site while that atom stays beside it (within 3.3 Å for the lowest form, unless the path has a lower one, and about 4.6 Å on the way, or 0.3 Å more in the larger cell). It leaves out the energy to form the defect, and any trapping at others. That path is r²SCAN's, for travel in all three dimensions, to within about 0.05 eV. A rough first look in r²SCAN tried the charges +2, 0 and −2. This one was taken as the lowest of those over part of the gap. It needn't be the stable one at a given Fermi level.", "in_every_method": "The structures are r²SCAN's, in fixed supercells on the host's r²SCAN lattice, and the other methods' values are at those. A method shares the doubts of those that it builds on. There is no zero-point, thermal or spin–orbit term, and the two functionals have no added dispersion term. The values are for supercells with no spin polarisation, and a state with opposite moments on two parts of the defect can be lower.", "check_against_measurements": "Only the two functionals were set against measurements of anything like this defect. The search can miss a lower form or path, which no later method would mend, and a measured barrier can include trapping or be along a harder direction.", "methods": [{"method": "r²SCAN", "program": "dft", "how": "Plane-wave PAW DFT, on the host's r²SCAN lattice, with the supercell fixed and all atoms free. Forms were relaxed from many starts and joined by climbing-image elastic bands, in r²SCAN at 420 eV, in 64 sites with one mean-value k-point. The search then went on from its low forms and hops in 256 sites with the Γ point. In all it took 158 relaxations and 106 bands in r²SCAN. r²SCAN's barrier is from single points on the deciding structures, at 520 eV with one mean-value k-point. Those runs were made earlier, and aren't among the times below.", "known_error": "It missed 10 loosely measured barriers of interstitials, most in nitrides, by 0.43 eV on average (at worst 1.15 too low).", "barrier_eV": 0.74}, {"method": "HSE06", "program": "dft", "how": "r²SCAN's value, plus the change from r²SCAN to HSE06 in self-consistent single points, in 64 sites at 520 eV with one mean-value k-point.", "known_error": "With its own structures it did about as well as r²SCAN on those.", "doubts": ["Some of these results are doubtful; see the notes after them."], "barrier_eV": 0.86, "notes_on_the_results": {"doubts": ["In earlier runs, with structures that HSE06 relaxed itself, its barrier was 0.74 eV, so r²SCAN's may not suit this or the later methods."]}}, {"method": "RPA+ on r²SCAN's orbitals", "program": "dft", "how": "r²SCAN's value, plus the change from r²SCAN to exact exchange with random-phase correlation and a local short-range correction, evaluated once on r²SCAN's orbitals. That is for the whole cell of 64 sites at 500 eV, without the cores' correlation, at the one k-point (½, ½, 0).", "known_error": "It wasn't checked on this sort of defect, and was no nearer than r²SCAN to other guests' measured barriers. Another k-point moved its change by up to 0.24 eV in a test with a small gap, and by 0.03 or less in four others.", "barrier_eV": 0.82, "each_run_with_its_scf": ["7.4 minutes on 32 vCPUs, with 14 GiB", "7.6 minutes on 32 vCPUs, with 14 GiB"]}, {"method": "RPA+ on HSE06's orbitals", "program": "dft", "how": "HSE06's value, plus the change from HSE06 to exact exchange with random-phase correlation and a local short-range correction, evaluated once on HSE06's orbitals. That is for the whole cell of 64 sites at 500 eV, without the cores' correlation, at the one k-point (½, ½, 0).", "known_error": "It wasn't checked on this sort of defect, and was no nearer than r²SCAN to other guests' measured barriers. Other k-points moved its change by up to 0.05 eV in five hops in Si and Ge.", "barrier_eV": 0.85, "each_run_with_its_scf": ["9.1 minutes on 32 vCPUs, with 20 GiB", "11.1 minutes on 32 vCPUs, with 20 GiB"]}, {"method": "CCSD(T) embedded in RPA+", "program": "dft", "how": "The value in RPA+ on HSE06's orbitals, plus the change when coupled cluster with singles, doubles and perturbative triples replaces it for 54 electrons on and around 1 O, 4 F and 2 Y, in the same cell and at the same k-point. It keeps about 8 to 11 virtual natural orbitals for each occupied one, with an MP2 correction for more. The rest of the crystal stays in RPA+.", "known_error": "It wasn't checked on this sort of defect, and was no nearer than r²SCAN to other guests' measured barriers. A larger region or more virtual orbitals moved it by up to 0.03 eV in five simple closed-shell hops.", "barrier_eV": 0.94, "each_run_with_its_scf_and_rpa": ["23.7 minutes on 32 vCPUs, with 31 GiB", "24.9 minutes on 32 vCPUs, with 32 GiB"]}], "warnings_in_those_runs": {"correlation_precision": "With these settings, the correlated method runs partly below double precision."}, "structures": {"about": "r²SCAN's places in the smaller cell, in Å, of the atoms near the change, at the minimum and then at the saddle, where like atoms are paired by nearness. The saddle needn't lie beside the minimum, so the arrows needn't show a single hop, and an atom's periodic image may be nearer to the guest than the place that is shown. A star marks CCSD(T)'s region.", "unit_cell_ang": [[6.374, 0.0, 0.0], [0.0, 6.862, 0.0], [0.0, 0.0, 4.377]], "supercell_ang": [[6.374, 6.862, 0.0], [-6.374, 6.862, 0.0], [-6.374, 0.0, 8.754]], "atoms": ["O* 0.00 0.00 0.00 → 0.00 -0.92 0.68", "F* 1.14 0.85 0.44 → 0.75 0.62 0.02", "F* -0.64 -1.88 1.53 → -0.82 -2.05 1.59", "F* -1.73 -0.97 -0.86 → -1.81 -0.99 -0.99", "Y* -0.37 0.35 2.27 → -0.31 0.47 2.34", "Y* -0.39 0.36 -2.28 → -0.35 0.36 -2.21", "F* 1.54 -0.90 2.42 → 1.57 -0.95 2.58", "F -1.73 1.69 -0.89 → -1.63 1.61 -0.77", "F 0.37 -3.02 -0.63 → 0.35 -3.13 -0.67", "Y 1.33 -3.05 1.65 → 1.34 -3.03 1.62", "F 1.58 -0.89 -1.96 → 1.53 -0.93 -1.90", "F 2.67 -1.75 0.24 → 2.67 -1.77 0.26", "F -0.58 2.49 1.40 → -0.56 2.53 1.44", "F 1.53 1.62 -1.92 → 1.59 1.63 -2.03", "F -2.56 0.35 1.57 → -2.54 0.37 1.58", "Y -1.83 -3.07 0.01 → -1.87 -3.13 -0.12", "Y 3.02 0.35 -0.68 → 2.91 0.35 -0.61"]}, "run_times": ["r²SCAN single point, in the DFT code, 2 runs (65 atoms): 10 s each on 16 vCPUs (AMD EPYC).", "HSE06 single point, in the DFT code, 2 runs (65 atoms): 25 to 26 s each on 16 vCPUs (AMD EPYC).", "RPA+ single point on r²SCAN's orbitals, in the DFT code, 2 runs (65 atoms): 445 to 456 s each on 32 vCPUs (AMD EPYC).", "RPA+ single point on HSE06's orbitals, in the DFT code, 2 runs (65 atoms): 544 to 667 s each on 32 vCPUs (AMD EPYC).", "CCSD(T) within RPA+ single point on HSE06's orbitals, in the DFT code, 2 runs (65 atoms): 1,422 to 1,494 s each on 32 vCPUs (AMD EPYC)."]}